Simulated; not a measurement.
{"formula": "Sr3CeTi4O12", "space_group": "Pm", "property": "plasma frequency and Fermi velocity", "method": {"name": "r²SCAN+U (U = 1 eV on Ce and 1.4 eV on Ti)", "program": "The DFT code and BoltzTraP2 26.3.1", "known_error": "In our tests on 28 metals, its plasma frequencies missed the measured ones by 13% in the median and were mostly too high, most of all in the magnets Fe and FeSn, at 1.7 and 2.6 times the measured."}, "notes": ["BoltzTraP2 interpolated the bands from 256 irreducible k-points. The sums over the Fermi surface are at 300 K, without spin–orbit coupling. The plasma frequency is Drude's, unscreened. All electrons are taken to have one mean free path λ, which isn't calculated. Correlations that make electrons heavier are left out.", "These figures depend on the U, and this method can leave a real Mott insulator metallic.", "These are the figures of the magnetic order that is given, and can change much with that order.", "Where Ce's 4f states lie at the Fermi level, their correlation can make the real velocity and plasma frequency far lower.", "The remaining notes are on the crystal's structure and ground state.", "An order of f orbitals can distort a crystal far more here than it really does.", "r²SCAN+U can choose the wrong magnetic order, or give one to a crystal that really has none."], "caution": "The crystal's structure or ground state is in some doubt; see the notes after the results.", "structure": {"cell": {"a": 5.538, "b": 7.794, "c": 5.551, "beta": 89.47}, "sites": [["Sr", "1a", 0, 0, 0], ["Sr", "1a", 0.4993, 0, 0.4951], ["Sr", "1b", 0.5072, 0.5, 0.5024], ["Ce", "1b", 0.0129, 0.5, 0.0038], ["Ti", "2c", 0.0039, 0.2491, 0.4997], ["Ti", "2c", 0.5036, 0.2493, 0.0012], ["O", "1a", -0.0195, 0, 0.5384], ["O", "1a", 0.5266, 0, 0.9598], ["O", "1b", 0.0262, 0.5, 0.4489], ["O", "1b", 0.4704, 0.5, 0.0397], ["O", "2c", 0.2455, 0.222, 0.2424], ["O", "2c", 0.2568, 0.2648, 0.7469], ["O", "2c", 0.7483, 0.2461, 0.2555], ["O", "2c", 0.767, 0.2895, 0.7637]], "relaxed_in": "r²SCAN+U (U = 1 eV on Ce and 1.4 eV on Ti)", "starting_structure": "a guess, made by putting other elements into another crystal's structure, and relaxing or resizing it with learned potentials"}, "values": {"plasma_frequency_eV": 2.14, "rms_fermi_velocity_1e5_m_per_s": 3.77, "resistivity_times_mean_free_path_1e-16_ohm_m2": 40.9, "lowest_plasma_frequency_eV": 2.04, "highest_plasma_frequency_eV": 2.29, "resistivity_times_mean_free_path_along_best_axis_1e-16_ohm_m2": 37.5, "resistivity_times_mean_free_path_along_worst_axis_1e-16_ohm_m2": 43.4, "spin_polarisation_of_current_percent": 100}, "ground_state": {"method": "r²SCAN+U", "program": "dft", "energy_above_hull_meV_per_atom": 0, "magnetic_order": "ferrimagnetic"}, "notes_on_the_results": {"notes": ["The plasma frequency is 2.29 eV at 3° from [101], 2.09 at 3° from [10−1] and 2.04 along b, with a root mean square of 2.14.", "The resistivity times λ is 37.5 × 10⁻¹⁶ Ω m² at 4° from [101], 42.2 at 4° from [10−1] and 43.4 along b, with a harmonic mean of 40.9.", "The mean plasma frequency is 0.11 eV for the spin of the positive moments and 2.14 eV for the spin of the negative moments, which add in squares. In these sums the two spins have 0.00 and 0.14 states per eV and atom. With one relaxation time, the current's spin polarisation is 100%, in favour of the spin of the negative moments.", "The remaining notes are on the crystal's structure and ground state.", "The ground state's Fermi level lies about 0.5 eV above a gap of about 0.9 eV, with 1 electron between them for every 20 atoms.", "The crystal comes out as a metal with its U, which suits insulators: a U favours moments, and an order of charges or orbitals that would open a gap can be missed."]}, "run_times": {"this_property": ["r²SCAN+U single point with band energies, 3 runs (20 atoms, 392 k-points, spin-polarised): from 2.0 min (bands at 96 k-points) to 5.7 min (bands at 320 k-points) on 16 vCPUs, summing to 12 min.", "BoltzTraP2, band interpolation and Boltzmann transport, 2 runs (20 atoms, 9 bands): 3 s (96 irreducible k-points) and 3 s (256 irreducible k-points) on 4 vCPUs (Intel Xeon).", "Together these used 3.3 vCPU-hours."]}}